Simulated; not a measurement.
{"formula": "KTl2InBr6", "space_group": "R-3", "property": "orbital make-up of the electronic states", "method": {"name": "r²SCAN+rVV10, with Löwdin's projections of the states", "program": "our DFT code", "known_error": "In our tests on 61 crystals, our DFT code and VASP agreed within 0.05 eV on a centre and 1 point on a share nine times in ten, but another choice of orbitals often changes a share by 10 to 60% of itself, and typically moves a centre by 0.1 eV, or by 0.3 for an early metal's d and 0.7 for a metal's p."}, "notes": ["Our DFT code projects the states on free atoms' orbitals, made orthogonal by Löwdin's method, and our own script averages over energy, so counts and shares are approximate.", "A shell's centre is the mean energy of the middle 80% of its filled states, over all its element's atoms, and its marks are the means around their 10% and 90% points. Its count includes its share of the bonds, so a formally empty shell has one too.", "Energies are from the valence-band top, and states are counted down to −17 eV. A shell may have gaps between its marks, so its centre is a mean and needn't be a level. Weight in a distant band can pull a mark far out, and the centre too.", "The shares of the highest filled and the lowest empty state are means over any states that are degenerate with them. Those within 0.3 eV can differ, since a flatter band nearby can outweigh that state.", "The rest of the states lies in shells that aren't named, such as most elements' outer s, or in no orbital, as between the atoms. Most metals' empty p shells aren't projected on, so their neighbours' counts and shares take in part of that weight.", "These states are calculated without spin–orbit coupling, which would split Br 4p, In 5p and Tl 6p.", "The remaining notes are on the crystal's structure and ground state.", "Without spin–orbit coupling, the gap in r²SCAN+rVV10 of a halide of Tl or Pb is typically about 10% too narrow."], "values": {"filled_shells": {"K 3p": {"electrons_per_atom": 6.0, "centre_eV": -12.17, "lower_mark_eV": -12.4, "upper_mark_eV": -12.1}, "Tl 6s": {"electrons_per_atom": 2.0, "centre_eV": -3.26, "lower_mark_eV": -4.2, "upper_mark_eV": -0.3}, "Tl 6p": {"electrons_per_atom": 0.7, "centre_eV": null, "lower_mark_eV": null, "upper_mark_eV": -0.9}, "In 5s": {"electrons_per_atom": 0.9, "centre_eV": -5.8, "lower_mark_eV": -13.9, "upper_mark_eV": -4.7}, "In 5p": {"electrons_per_atom": 1.5, "centre_eV": null, "lower_mark_eV": null, "upper_mark_eV": -2.5}, "Br 4p": {"electrons_per_atom": 5.4, "centre_eV": -1.36, "lower_mark_eV": -3.3, "upper_mark_eV": -0.5}}, "shares_within_0.3_eV_of_the_valence_band_top_percent": {"Br 4p": 79, "Tl 6s": 18, "Tl 6p": 1, "the rest": 1}, "shares_within_0.3_eV_of_the_conduction_band_bottom_percent": {"In 5s": 47, "Br 4p": 38, "Tl 6p": 5, "the rest": 10}, "shares_of_the_highest_filled_state_percent": {"Br 4p": 76, "Tl 6s": 21, "Tl 6p": 2, "the rest": 1}, "shares_of_the_lowest_empty_state_percent": {"In 5s": 46, "Br 4p": 36, "Tl 6s": 2, "the rest": 16}}, "structure": {"cell": {"a": 8.258, "c": 17.647}, "sites": [["K", "3a", 0, 0, 0], ["Tl", "6c", 0, 0, 0.2664], ["In", "3b", 0, 0, 0.5], ["Br", "18f", 0.0435, 0.284, 0.5877]], "relaxed_in": "r²SCAN+rVV10", "starting_structure": "a calculated one from the Alexandria database"}, "ground_state": {"method": "r²SCAN+rVV10", "program": "our DFT code", "energy_above_hull_meV_per_atom": 32, "magnetic_order": "none"}, "notes_on_the_results": {"notes": ["Part of Tl 6p lies far down, among the s bands, which pull its lower mark down to −13.9 eV, and can pull its centre too, which comes out at −3.27 eV, so neither is given as a value.", "Part of In 5p lies far down, among the s bands, which pull its lower mark down to −13.8 eV, and can pull its centre too, which comes out at −6.41 eV, so neither is given as a value.", "The highest energy at which K 3p holds most of the states is −12.11 eV, and the next band begins 2.35 eV above that.", "The remaining notes are on the crystal's structure and ground state.", "The crystal's relaxation began in space group R3 with 10 atoms in the primitive cell, and ended within 0.03 Å of the higher symmetry of space group R-3."]}, "run_times": {"this_property": ["Our DFT code, r²SCAN+rVV10 single point with density of states (10 atoms, 4×4×4 k-mesh, 9×9×9 k-mesh for the density of states): 36 s on 16 vCPUs (Intel Xeon)."]}}